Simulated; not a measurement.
{"step": "(CH3)2NNH2* → N(CH3)2* + NH2*", "covered_by": "CH2CHCH2*, 3 in the cell, or 2.7 a nm²", "face": "Mo(110)", "about": "Part of a network of reactions for the thermal atomic layer deposition of Mo on itself. The slab was cut from the crystal at rev-vdW-DF2's lattice (a = 3.149 Å), and is 6.7 Å thick, with its lowest 50% of atoms held. In rev-vdW-DF2's tests of this slab with Cl, CO and an adatom, a finer k-mesh than the energies' moved an energy of adsorption by up to 0.03 eV (1.5%), a wider cell (where the site was the same) by 0.02 eV (0.8%), and more held layers by 0.02 eV (0.9%), where the percentages are of those energies' mean size. ", "method": "Plane-wave PAW DFT in our DFT code. rev-vdW-DF2 made the structures and vibrations, from starts that learned potentials proposed, and r²SCAN+rVV10, optB88-vdW and RPBE are single points on those structures. optB88-vdW is close kin to rev-vdW-DF2, so their agreement shows little. RPBE has no dispersion, so it binds large fragments too weakly, to the slab and to each other. A star marks what is adsorbed. Energies are electronic, with no zero-point energy unless they say so. PET-MAD ran with D3 dispersion. The slab is Mo64, with its lowest 32 atoms held, in a cell of 1.12 nm² by 25 Å, with a dipole correction. Its k-mesh is 2×2 shifted for structures and 3×3 for energies, which are extrapolated from a Gaussian smearing of 0.2 eV. Each energy had a search for lower electronic states. rev-vdW-DF2's also tested for a magnet, and the other methods have spin only where it found one. In a bond or a structure the slab's atoms are marked (s) and the layer's (l), and z is from the slab's highest atom under the layer alone. Atoms count as bonded within 1.22 times the sum of their covalent radii plus 0.1 Å, and hollows of different stacking aren't told apart. Wavenumbers are with the slab held still, so by the reduced mass the stretch of a bond to one of its atoms is too low, by up to about half where that atom is much the lighter. The layer is held still too, so the stretch of a heavy atom's bond to one of its light atoms can be several times too low. The layer's copies are spectators, and whatever the equation names is added to them. Every structure has that same count, which stay whole on the slab but are arranged anew, and its energy is taken against the layer alone, as its own search arranged it, which needn't be the lowest way. What is added can squeeze the spectators into the rest of a small cell, which can cost more than on a wide face at this coverage. Only a metal atom that is added, bare or in a complex, may bond to spectators, and not if one of its ligands is their like. Any other bond to one counts as another species, and so as another step. Whether such a layer would form, or last at a process's temperature, isn't tested here. Each reactant and product is at its lowest found, in a cell of its own with the whole layer.", "the_layer_alone_in_rev-vdW-DF2": {"copies_by_their_bonds": {"C to 1 Mo; C to 2 Mo; C to 3 Mo; H to 1 Mo (×2)": 2, "C to 1 Mo; C to 3 Mo (×2); H to 1 Mo (×2)": 1}}, "search": "The learned potential PET-MAD began 18 scans and 40 guesses with the bonds half made, tried tops in 112 further arrangements of the spectators, and refined the lowest. DFT tried 2 of its lowest paths, and a lower one may exist. Moves between sites, of the spectators too, are taken to be faster than the step.", "known_errors": ["Against 15 barriers of small molecules on Ru, Rh, Ir and NiAl, derived from measurements (three are those of functionals that match molecular beams, one of them RPBE), the mean absolute error was 0.41 eV (46% of the mean size) in rev-vdW-DF2, 0.50 (55%) in r²SCAN+rVV10, 0.35 (39%) in optB88-vdW and 0.16 (18%) in RPBE. On average rev-vdW-DF2 put the 7 from the gas 0.56 eV (77%) too low, the 5 splittings on the surface 0.29 eV (31%) too low and the 3 recombinations 0.28 eV (22%) too high. In rev-vdW-DF2, 29 differences between them of over 0.2 eV (0.87 on average) were 58% off, and 86% had the right sign. So rev-vdW-DF2 missed our pass mark (0.2 eV and 25%, with differences under 50% off and 85% right in sign). RPBE met it. Trends between faces are barely tested. No measured case had a halogen, a precursor or a large ligand, or was on Mo or a silicide.", "That check is of clean faces. Among spectators only two values were checked, water's binding among O on Ru and CO's barrier to burning among O on Rh (with 0.44 of a layer, against the measured 0.5), and the mean absolute error was 0.18 eV (20% of the mean size) in rev-vdW-DF2, 0.33 (37%) in r²SCAN+rVV10, 0.18 (21%) in optB88-vdW and 0.27 (30%) in RPBE. These are too few for a pass.", "A lower arrangement may exist. A fragment that is no step's reactant has seldom had such a start.", "Of 161 random states and tops on covered faces, a search twice as long from another seed found one lower by over 0.1 eV for 29 (18%), by 1.12 eV at most, and only a higher one for 25. It found one for 1 of the 2 that had none.", "In 14 random cases with no spin in the narrower cells, VASP's r²SCAN+rVV10 gave the saddles' heights over their two ends within 0.008 eV of this program's on average (1.0% of their mean size), and 0.04 eV at worst."], "outcome": "The top is a saddle that was converged on DFT's forces, with a negative curvature along its mode. DFT relaxations from its two sides gave the structures before and after it. Those could stop at 0.05 eV/Å, so either may be a shelf and no true minimum.", "top_above_the_reactants_eV": {"covered": {"rev-vdW-DF2": 0.37, "r²SCAN+rVV10": 0.47, "optB88-vdW": 0.27, "RPBE": 0.64, "range": "0.37 eV, 85% of their mean size (0.20 eV without RPBE)"}, "clean": {"rev-vdW-DF2": 0.34, "r²SCAN+rVV10": 0.45, "optB88-vdW": 0.29, "RPBE": 0.32}}, "top_above_the_free_molecule_eV": {"covered": {"rev-vdW-DF2": -0.62, "r²SCAN+rVV10": -0.64, "optB88-vdW": -0.82, "RPBE": 0.68, "range": "1.50 eV, 217% of their mean size (0.20 eV without RPBE)", "signs": "differ, but only by RPBE's"}, "clean": {"rev-vdW-DF2": -1.44, "r²SCAN+rVV10": -1.52, "optB88-vdW": -1.51, "RPBE": -0.29}}, "rise_of_the_top_from_the_clean_face_eV": {"rev-vdW-DF2": 0.81, "r²SCAN+rVV10": 0.88, "optB88-vdW": 0.69, "RPBE": 0.96, "range": "0.27 eV, 32% of their mean size (0.19 eV without RPBE)", "signs": "agree"}, "rates": {"about": "By transition-state theory, at kT/h over the highest in free energy of the top and the two sides, with no tunnelling, diffusion or count of equivalent paths. Where two fragments meet, a constant is per site, and is to be multiplied by both coverages. The adsorbate's atoms vibrate harmonically on a rigid slab, with imaginary modes and those under 50 cm⁻¹ raised to that, which understates the entropy of what is loosely bound. They leave out the layer's own vibrations and the entropy of its arrangements. The products apart have no energy here, so no rise to them is counted.", "°C": [200, 300, 400], "forward": {"rev-vdW-DF2_zero_point_change_to_the_top_eV": -0.09, "rev-vdW-DF2_prefactor_over_the_top_at_300_°C_per_s": "2.3e+12", "log10_rate_constant_per_s": {"rev-vdW-DF2": [9.3, 9.9, 10.3], "r²SCAN+rVV10": [8.3, 9.0, 9.6], "optB88-vdW": [10.4, 10.8, 11.1], "RPBE": [6.4, 7.5, 8.3], "range": [4.0, 3.3, 2.8], "range_without_RPBE": [2.1, 1.8, 1.5]}}, "from_the_gas": {"about": "Of an ideal gas that is trapped at every collision, and then either leaves or takes this step, on 15 sites a nm². It assumes a free way to where the path begins, which may be a ready hole in the layer, so the real chance may be orders of magnitude lower.", "collisions_per_site_and_s_at_10_Pa": [10000.0, 9500.0, 8700.0], "log10_chance_per_collision_if_the_way_in_is_free": {"rev-vdW-DF2": [0.0, -0.1, -0.2], "r²SCAN+rVV10": [0.0, 0.0, -0.2], "optB88-vdW": [0.0, 0.0, 0.0], "RPBE": [-11.9, -10.6, -9.6], "range": [11.9, 10.6, 9.6], "range_without_RPBE": [0.0, 0.1, 0.2]}}}, "in_rev-vdW-DF2": {"apart": {"(CH3)2NNH2*": "N to 1 Mo", "NH2*": "N to 2 Mo"}, "along_the_path": {"before": {"eV_against_the_top_on_the_structures_mesh": -0.29, "parting_N5–N10_Å": 1.48, "bonded": "N to 1 Mo (×2)"}, "top": {"eV_against_the_top_on_the_structures_mesh": 0.0, "parting_N5–N10_Å": 1.8, "bonded": "N to 1 Mo (×2)"}, "after": {"eV_against_the_top_on_the_structures_mesh": -1.53, "parting_N5–N10_Å": 2.94, "bonded": "N to 1 Mo (×2)"}}, "at_the_top": {"bonds_to_the_slab_Å": {"N5–Mo(s)": [2.3], "N10–Mo(s)": [2.13]}, "own_bonds_Å": {"C1–N5": 1.46, "N5–C6": 1.47, "N5–N10": 1.8}, "bader_charge_e": -0.23, "bader_charges_e": {"C1": 0.3, "N5": -0.77, "C6": 0.3, "N10": -0.83}, "work_function_eV": {"the_layer_alone": 3.64, "with_it": 2.94}, "wavenumbers_cm-1": "540i 72 110 118 182 203 284 293 325 351 448 481 496 837 863 914 985 1054 1103 1137 1168 1349 1370 1394 1407 1422 1432 1446 2813 2878 2885 2963 2978 2992 3290 3390", "to_the_nearest_spectators_Å": ["H7–H(l) 1.98", "H3–H(l) 2.36", "H11–H(l) 2.46"], "structure_Å": "C1 0.00 0.00 2.89; H2 -0.46 0.78 2.25; H3 1.07 0.23 3.00; H4 -0.48 0.03 3.89; N5 -0.15 -1.32 2.27; C6 0.23 -2.36 3.22; H7 -0.10 -3.33 2.83; H8 -0.23 -2.17 4.21; H9 1.32 -2.39 3.33; N10 -1.92 -1.50 2.05; H11 -2.28 -0.69 2.58; H12 -2.13 -2.35 2.58; Mo(s) 0.46 -1.54 0.06; Mo(s) -2.31 -1.49 -0.05; H(l) 1.00 -4.75 2.00; H(l) 2.42 1.97 2.15; H(l) -4.48 0.39 2.48"}}, "doubts": ["The barrier to getting through the layer from the gas has no estimate here, and may be what limits this step."], "run_times": ["a search for a fragment's layers with the learned potential PET-MAD (128 atoms): 2,305 s on 16 vCPUs (AMD EPYC).", "anneals by molecular dynamics, and relaxations with a learned potential, and not DFT (88 atoms): 115 s on one shared H100.", "relaxations with a learned potential, and not DFT (88 atoms): 1 s on one shared H100.", "rev-vdW-DF2 relaxation of a slab in our DFT code, 5 runs (88 atoms): 65 to 339 s each on 16 vCPUs (AMD EPYC, Intel Xeon).", "rev-vdW-DF2 single point on a slab in our DFT code, with a search for lower electronic states, 3 runs (88 to 100 atoms): 36 to 426 s each on 16 vCPUs (AMD EPYC, Intel Xeon).", "a search for a fragment's poses with the learned potential PET-MAD (76 atoms): 251 s on 16 vCPUs (AMD EPYC).", "a search for a step's saddles with the learned potential PET-MAD, 2 runs (76 to 100 atoms): 866 to 1,279 s each on 16 vCPUs (AMD EPYC).", "a search for a fragment's poses among spectators with the learned potential PET-MAD (100 atoms): 313 s on 16 vCPUs (AMD EPYC).", "rev-vdW-DF2 search for a saddle and its ends in our DFT code, with the learned potential PET-MAD choosing the steps (100 atoms): 716 s on 16 vCPUs (AMD EPYC).", "r²SCAN+rVV10 single point on a slab in our DFT code, with a search for lower electronic states, 2 runs (88 to 100 atoms): 230 to 271 s each on 16 vCPUs (AMD EPYC, Intel Xeon).", "optB88-vdW single point on a slab in our DFT code, with a search for lower electronic states, 2 runs (88 to 100 atoms): 41 to 63 s each on 16 vCPUs (AMD EPYC, Intel Xeon).", "RPBE single point on a slab in our DFT code, with a search for lower electronic states, 2 runs (88 to 100 atoms): 42 to 61 s each on 16 vCPUs (AMD EPYC).", "rev-vdW-DF2 force constants of an adsorbate by finite differences in our DFT code, 2 runs (100 atoms): 1,370 to 2,098 s each on 16 vCPUs (Intel Xeon)."]}